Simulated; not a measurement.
{"formula": "SiC", "space_group": "P3m1", "property": "point defect", "of": {"defect": "N on C's site", "site": ["C", "1a", 0, 0, 0.6752]}, "method": {"name": "DD-RSH-CAM supercell at one k-point, with the atoms held where r²SCAN left them after a search in PBEsol, and corrected for its size", "program": "VASP 6.6.1, with our DFT code for the band gap and the permittivities, and pydefect 0.10.1 for the correction", "known_error": "Seventeen donors' levels were 0.19 eV from measured ones on average, but the six deeper than 0.1 eV were 0.4 off and the worst 1.7."}, "notes": ["The exact exchange is cut off at 7.6 Å, the radius of a sphere of the supercell's volume, but the nearest images lie only 9.2 Å apart. A bond's or an ion's electrons spread over an Å or two, so they partly exchange with their own copies, which lowers the valence band, and can put a level in DD-RSH-CAM too high in the gap by perhaps 0.2 eV.", "The remaining notes are on the crystal's structure and ground state.", "The gap in r²SCAN is typically 20 to 30% too narrow, by our tests."], "caution": "Some of these results are doubtful; see the notes after them.", "structure": {"cell": {"a": 3.078, "c": 25.182}, "sites": [["Si", "1a", 0, 0, 0], ["Si", "1a", 0, 0, 0.2001], ["Si", "1a", 0, 0, 0.4001], ["Si", "1a", 0, 0, 0.6002], ["Si", "1b", "1/3", "2/3", 0.1001], ["Si", "1b", "1/3", "2/3", 0.5002], ["Si", "1b", "1/3", "2/3", 0.8001], ["Si", "1c", "2/3", "1/3", 0.3001], ["Si", "1c", "2/3", "1/3", 0.7], ["Si", "1c", "2/3", "1/3", 0.9001], ["C", "1a", 0, 0, 0.075], ["C", "1a", 0, 0, 0.275], ["C", "1a", 0, 0, 0.4751], ["C", "1a", 0, 0, 0.6752], ["C", "1b", "1/3", "2/3", 0.1753], ["C", "1b", "1/3", "2/3", 0.5754], ["C", "1b", "1/3", "2/3", 0.8753], ["C", "1c", "2/3", "1/3", 0.3753], ["C", "1c", "2/3", "1/3", 0.775], ["C", "1c", "2/3", "1/3", 0.9751]], "relaxed_in": "r²SCAN", "starting_structure": "a measured one from the Crystallography Open Database"}, "values": {"stable_charges": null, "transition_levels": null}, "ground_state": {"method": "r²SCAN", "program": "our DFT code", "energy_above_hull_meV_per_atom": 0, "magnetic_order": "none"}, "notes_on_the_results": {"notes": ["Charges from +1 to −1 were calculated, in a supercell of 180 atoms whose images lie 9.2 Å apart. There, at one mean-value k-point, away from Γ, VASP relaxed twelve defect structures with PBEsol, and then, with r²SCAN, the best at each charge that the defect held. A relaxation stops, often at its first step in the second functional, once it is predicted to gain under 4 meV more in the first or 8 meV in the second, and that gain is counted. One that runs out of steps may have up to 50 meV left. The size correction (after Kumagai and Oba) uses a static permittivity of 9.8 to 10.3 by axis. Of three sites it is on the one that is lowest at a charge of +1, by 0.03 and 0.04 eV in PBEsol. Its other charges were started only there, and on another site its levels may differ. Of the ten sites that C has, only three were calculated.", "VASP then ran DD-RSH-CAM on three of the defect's structures and on the perfect cell, with the atoms held. Those are the states that were stable in r²SCAN or might become so, and the hybrid hasn't tested any other charge. The valence-band top is the perfect cell's highest level, moved by r²SCAN's step from its k-point to the true top, and the gap of 3.1 eV is DD-RSH-CAM's by our DFT code. DD-RSH-CAM's share of exact exchange falls from 100% at short range to 15% at long range, which is the inverse of the crystal's electronic permittivity, and is half way between at 0.3 Å.", "Its levels in DD-RSH-CAM aren't settled, since the exact exchange reaches too far for a supercell of this shape.", "Counting from the valence-band top, the study from r²SCAN's energies, in HSE06's gap of 2.9 eV, has (+1/0) shallow, about 0.065 eV from the conduction-band bottom by a hydrogen-like model.", "These further numbers aren't settled. By DD-RSH-CAM's own states, at +1, 0 and −1, (+1/0) lies 0.14 eV below the conduction-band bottom.", "The remaining notes are on the crystal's structure and ground state.", "Another structure of this formula is level with the crystal within the error of its estimate. The estimate rests on a stored DFT result in VASP's r²SCAN, shifted by a fit to the scale of our DFT code's r²SCAN. Only the shift depends on a structure that a learned potential relaxed."]}, "run_times": {"this_property": ["Our DFT code, r²SCAN DFPT permittivity and Born charges with their ground state (20 atoms, 64 k-points, further k-points of its own for the field's response): 38 s on 16 vCPUs (AMD EPYC).", "Our DFT code, RPA@r²SCAN dielectric matrix at one q-point with its ground state (20 atoms, 9 k-points, 862 empty bands, 150 eV screening cutoff): 17 s on 16 vCPUs (AMD EPYC).", "Our DFT code, DD-RSH-CAM single point (20 atoms, 64 k-points): 38 s on 16 vCPUs (AMD EPYC).", "Our DFT code, r²SCAN single point (20 atoms, 64 k-points): 9 s on 4 vCPUs (AMD EPYC 7R13).", "Our DFT code, HSE06 single point (20 atoms, 64 k-points): 28 s on 16 vCPUs (AMD EPYC).", "Our DFT code, r²SCAN single point with band energies (20 atoms, 144 k-points, bands at 4 k-points): 10 s on 4 vCPUs (Intel Xeon 6975P-C).", "Our DFT code, r²SCAN DFPT Γ-point phonons, permittivity and Born charges with their ground state (20 atoms, 64 k-points, further k-points of its own for the field's response): 5 s on one H100 GPU.", "pydefect, finite-size charge corrections, 16 runs: 3 to 5 s each on 4 vCPUs, summing to 58 s.", "Its runs, timed or not, include those on the perfect crystal, and the semilocal search for the defect's structures."]}}